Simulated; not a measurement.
{"formula": "Ti5Al2C3", "space_group": "R-3m", "property": "vacancy", "of": {"defect": "Al vacancy", "charge": 0}, "method": {"name": "r²SCAN supercell, relaxed in a fixed cell", "program": "dft", "known_error": "In 25 pure metals the vacancy's energy was 0.3 eV from the measured one on average and up to 1.1 eV off; no alloy or metallic compound was checked, and of magnetic compounds only two oxides, whose O vacancies were 0.3 and 0.9 eV too high."}, "notes": ["It is in a supercell of 90 atoms that repeats every 9.2 Å.", "In the compound the chemical potential of Al is at most its element's, and wherever it is lower, the vacancy costs less by as much."], "structure": {"cell": {"a": 3.064, "c": 48.531}, "sites": [["Ti", "3a", 0, 0, 0], ["Ti", "6c", 0, 0, 0.1903], ["Ti", "6c", 0, 0, 0.2845], ["Al", "6c", 0, 0, 0.0961], ["C", "3b", 0, 0, 0.5], ["C", "6c", 0, 0, 0.36]], "relaxed_in": "r²SCAN", "starting_structure": "a calculated one from the Materials Project"}, "values": {"formation_energy_with_its_atom_put_in_its_element_eV": 2.93, "the_same_with_no_atom_moved_eV": 3.04, "element_as": "fcc Al (space group Fm-3m)", "change_of_net_moment_muB": 0.0}, "ground_state": {"method": "r²SCAN", "program": "dft", "energy_above_hull_meV_per_atom": 0, "magnetic_order": "none"}, "notes_on_the_results": {"notes": ["Relaxing moves the nearest atoms: 6 Ti by 0.02 Å outwards on average; 6 Al by 0.06 Å outwards on average.", "A learned potential (PET-OMat) gave DFT its first guess, and found no other low minimum by pushing the atoms around this vacancy."]}, "run_times": {"this_property": ["The learned potential PET-OMat, relaxations of a supercell with a vacancy (89 atoms, 1 defect position): 52 s on 16 vCPUs (AMD EPYC).", "r²SCAN relaxation in a fixed cell, 2 runs (15 k-points): 9.6 min (89 atoms, 5 steps) and 13 min (90 atoms, 4 steps) on 16 vCPUs (AMD EPYC).", "r²SCAN single point, 4 runs (89 atoms): from 1.9 min (15 k-points) to 11 min (120 k-points) on 16 vCPUs, summing to 23 min.", "r²SCAN single point, 2 runs (10 atoms): 8 s (135 k-points) and 51 s (1,080 k-points) on 4 vCPUs (AMD EPYC).", "Together these used 13 vCPU-hours.", "Its runs, timed or not, include those on the perfect crystal, but not any shared ones behind its element's energy."]}}